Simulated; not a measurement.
{"material": "W on AlGaSb₂(110)", "family": "semiconductors under one contact", "design": {"semiconductor": "AlGaSb2", "face": "(110)", "contact": "W"}, "name": "W on AlGaSb₂(110)", "semiconductor": "AlGaSb2", "semiconductor_face": "(110)", "contact": "W", "contact_structure": "bcc", "contact_space_group": "Im-3m", "spin": "none, so any magnetic order is left out", "terminating_element": null, "segregated_element": null, "method": "Periodic cells of alternating semiconductor and contact, each with two interfaces and its own orientation of the contact, which takes the strain. The learned potential PET-MAD chose each cell's endings and arrangement. Our DFT code then relaxed all but the semiconductor's middle in r²SCAN (PAW, 480 eV). A barrier joins r²SCAN's Fermi level to the bulk's HSE06 band edges through the electrostatic potential in that middle, with spin–orbit coupling in the valence edge. It and the interface energy are means of the cell's two interfaces. The interface energy is against the bulk semiconductor and the strained contact, whose strain energy is the learned potential's, at the chemical potentials given, which are in the middle of any range that is left free, and against the pure element for any added atoms. That with no reservoir has each cell at the potentials that favour it least, of those that the two crystals allow with the difference between the two mixed elements held as given. A relaxation has settled once its forces are under 0.12 eV/Å and the next step promises under 0.03 eV, or once they are under 0.35 eV/Å and two steps have gained under 0.03 eV.", "check_against_measurements": {"summary": "The calculated electron barriers were compared with 84 published values, for cleanly laid metals and a few silicides on 16 semiconductors, and their difference between two semiconductors under one contact was 0.42 eV off (root mean square), or 0.38 eV without two partly finished cases. Diamond, SiC, GaN and ZnO were then set aside, as their barriers had been 0.6 to 1.2 eV off in separate checks of changing the contact, and on the other eleven it was 0.30 eV off, against 0.58 eV for predicting none, with barriers that were 0.16 eV too low on average, and nearly 0.4 eV on ZnS, ZnTe and CdTe. The difference between two contacts on one III–V crystal was worse than predicting none, and so was that between two nitrides or other such compounds on Si or Ge. On Ge, counting a later comparison, six of the seven contacts that were calculated under 0.35 eV measure 0.49 to 0.60. The ordered alloys, InAs, GaSb, AlSb, AlP, BP, BAs, BeTe, CdSe, the polar faces of CdS, compound contacts on any of these but Si and Ge, hole barriers, interface energies and the effect of changing the face are unchecked.", "properties": {"electron barrier": {"bar": "missed, with an error in a change of 0.42 eV, against a bar of 0.40 and 1.50 for predicting no change, once two partly finished cases are counted", "least_change_taken_as_resolved": "0.45 eV"}}, "failed": {"a barrier's change between two contacts on one III–V crystal": "an error in a change of 0.22 eV, against a bar of 0.40 and 0.17 for predicting no change", "a barrier's change between two nitrides or other such compounds on Si or Ge": "an error in a change of 0.36 eV, against a bar of 0.40 and 0.26 for predicting no change"}}, "notes": ["with one cell, the barrier is that of the arrangement found, and another search could give a different one", "every interface is clean and at 0 K; the search lets the outer 3 to 4 Å of each crystal mix, which for a reactive metal can take up most or all of the contact, as that may be only 11 Å thick", "the search is short and can miss the lowest arrangement, and the barriers have no image lowering or band bending", "the k-mesh is shifted to leave out the zone's centre, so states at a band's very edge aren't sampled; a negative barrier means that the Fermi level lies in the band, and its size is rough", "VASP supplied the band edges' small steps from the k-mesh to the true extrema, and the spin–orbit shift", "the two mixed elements' chemical potentials differ as the energies of formation of AlSb and GaSb do, or as nearly as the contact allows", "AlGaSb₂ is an ordered crystal, which stands for the alloy with equal parts", "a parent compound's calculated gap is 0.2 to 0.4 eV too narrow, so this crystal's is probably narrower than the real alloy's"], "electron_barrier_eV": 0.26, "hole_barrier_eV": 0.59, "hse06_band_gap_eV": 0.85, "interface_energy_J_per_m2": 1.5, "interface_energy_with_no_reservoir_J_per_m2": 1.55, "values_are": "means over the cells", "cells_without_a_result": 0, "barrier_standard_error_eV": 0.14, "barrier_standard_error_is": "from the 0.14 eV by which such a contact's cells usually scatter", "chemical_potentials_against_the_elements_eV": {"Al": -0.3, "Ga": -0.23, "Sb": -0.23, "W": 0.0}, "cells": [{"contact_face": "(100)", "contact_strains_percent": [3.1, -2.9], "area_angstrom2": 80.4, "formula": "Al23Ga19Sb40W64", "electron_barrier_eV": 0.26, "hole_barrier_eV": 0.59, "interface_energy_J_per_m2": 1.5, "k_mesh": [4, 2, 1], "largest_force_eV_per_angstrom": 0.046, "relaxation_settled": true, "thickest_mixed_layer_angstrom": 0.0, "contact_atoms": 64, "contact_atoms_over_3.6_angstrom_from_the_semiconductors": 32, "structure_from_the_learned_potential": {"lattice_angstrom": [[0.0, 6.152, 0.0], [-13.075, 0.0, 0.0], [3.794, -1.482, 41.389]], "species": ["W", "W", "W", "W", "W", "W", "W", "W", "W", "W", "W", "W", "W", "W", "W", "W", "W", "W", "W", "W", "W", "W", "W", "W", "Al", "Ga", "Al", "Al", "Al", "Sb", "Sb", "Sb", "Sb", "Sb", "Sb", "Ga", "Ga", "Ga", "Al", "Sb", "Al", "Al", "Sb", "Sb", "Sb", "Sb", "Sb", "Ga", "Ga", "Ga", "Sb", "Al", "Sb", "Al", "Sb", "Al", "Ga", "Sb", "Ga", "Sb", "Ga", "Sb", "Sb", "Al", "Sb", "Al", "Sb", "Al", "Ga", "Sb", "Ga", "Sb", "Ga", "Sb", "Sb", "Al", "Sb", "Al", "Sb", "Al", "Ga", "Sb", "Ga", "Sb", "Ga", "Sb", "Sb", "Sb", "Al", "Al", "Sb", "Al", "Ga", "Ga", "Ga", "Sb", "Sb", "Sb", "Sb", "Sb", "Sb", "Sb", "Al", "Al", "Al", "Al", "W", "W", "W", "W", "W", "W", "W", "W", "W", "W", "W", "W", "W", "W", "W", "W", "W", "W", "W", "W", "W", "W", "W", "W", "W", "W", "W", "W", "W", "W", "W", "W", "W", "W", "W", "W", "W", "W", "W", "W"], "cartesian_positions_angstrom": [[-8.156, 0.586, -19.416], [-4.895, 0.585, -19.41], [-8.157, 3.659, -19.413], [-4.894, 3.658, -19.407], [-11.425, 0.59, -19.398], [-1.621, 0.59, -19.392], [-11.426, 3.658, -19.398], [-1.621, 3.658, -19.393], [-6.525, 5.194, -17.824], [-6.524, 2.124, -17.815], [-13.06, 5.203, -17.812], [-3.257, 5.198, -17.81], [-9.79, 5.198, -17.816], [-3.26, 2.13, -17.792], [-9.787, 2.129, -17.797], [-13.058, 2.132, -17.784], [-8.177, 0.582, -16.296], [-4.875, 0.581, -16.293], [-8.162, 3.65, -16.263], [-4.888, 3.65, -16.26], [-11.409, 0.522, -16.261], [-1.64, 0.522, -16.258], [-11.415, 3.72, -16.248], [-1.635, 3.719, -16.246], [-13.06, 2.104, -14.924], [-6.525, 5.222, -14.903], [-9.839, 2.118, -14.738], [-3.208, 2.118, -14.734], [-6.524, 2.104, -14.714], [-13.06, 5.199, -14.4], [-9.631, 5.183, -14.386], [-3.413, 5.185, -14.386], [-10.832, 1.75, -12.061], [-6.528, 1.395, -12.07], [-2.227, 1.747, -12.059], [-13.067, 0.232, -11.914], [-8.843, 0.007, -11.83], [-4.219, 6.158, -11.827], [-6.533, 2.989, -9.895], [-13.069, 4.698, -9.825], [-10.912, 3.127, -9.796], [-2.153, 3.128, -9.796], [-8.695, 4.557, -9.749], [-4.37, 4.556, -9.748], [-6.534, 1.55, -7.644], [-10.897, 1.548, -7.642], [-2.168, 1.547, -7.642], [-8.706, 6.166, -7.613], [-4.363, 6.167, -7.612], [0.004, 6.168, -7.609], [-8.716, 4.62, -5.448], [-10.896, 3.076, -5.448], [-4.358, 4.62, -5.448], [-6.537, 3.076, -5.448], [0.0, 4.62, -5.448], [-2.179, 3.076, -5.448], [-8.716, 0.0, -3.269], [-10.896, 1.532, -3.269], [-4.358, 0.0, -3.269], [-6.537, 1.532, -3.269], [0.0, 0.0, -3.269], [-2.179, 1.532, -3.269], [-8.716, 4.62, -1.09], [-10.896, 3.076, -1.09], [-4.358, 4.62, -1.09], [-6.537, 3.076, -1.09], [0.0, 4.62, -1.09], [-2.179, 3.076, -1.09], [-8.716, 0.0, 1.09], [-10.896, 1.532, 1.09], [-4.358, 0.0, 1.09], [-6.537, 1.532, 1.09], [0.0, 0.0, 1.09], [-2.179, 1.532, 1.09], [-8.716, 4.62, 3.269], [-10.896, 3.076, 3.269], [-4.358, 4.62, 3.269], [-6.537, 3.076, 3.269], [0.0, 4.62, 3.269], [-2.179, 3.076, 3.269], [-8.716, 0.0, 5.448], [-10.896, 1.532, 5.448], [-4.358, 0.0, 5.448], [-6.537, 1.532, 5.448], [0.0, 0.0, 5.448], [-2.179, 1.532, 5.448], [-13.051, 4.53, 7.564], [-8.748, 4.531, 7.564], [-2.201, 3.112, 7.604], [-6.525, 3.113, 7.604], [-4.362, 4.68, 7.67], [-10.9, 2.959, 7.698], [-8.634, 6.132, 9.634], [-0.092, 6.131, 9.635], [-4.362, 0.281, 9.728], [-2.047, 1.724, 9.859], [-6.676, 1.723, 9.86], [-10.899, 1.397, 9.9], [-7.843, 5.216, 12.223], [-0.885, 5.218, 12.224], [-4.366, 5.274, 12.295], [-4.362, 2.201, 12.404], [-10.898, 2.144, 12.543], [-7.662, 2.153, 12.583], [-1.064, 2.152, 12.584], [-10.897, 5.256, 12.758], [-6.038, 3.762, 14.087], [-2.692, 3.764, 14.087], [-6.032, 0.592, 14.1], [-2.696, 0.591, 14.099], [-12.527, 3.687, 14.123], [-9.276, 3.686, 14.126], [-9.26, 0.63, 14.153], [-12.54, 0.63, 14.152], [-4.364, 2.185, 15.6], [-1.088, 2.179, 15.641], [-7.639, 2.18, 15.644], [-4.364, 5.258, 15.636], [-1.091, 5.249, 15.661], [-7.634, 5.25, 15.664], [-10.899, 5.241, 15.669], [-10.9, 2.169, 15.682], [-5.997, 3.712, 17.235], [-2.734, 3.711, 17.233], [-5.998, 0.643, 17.236], [-2.733, 0.643, 17.233], [-12.536, 3.71, 17.262], [-9.268, 3.71, 17.264], [-12.535, 0.634, 17.265], [-9.268, 0.634, 17.267], [-1.101, 2.176, 18.811], [-10.902, 2.175, 18.831], [-7.629, 2.177, 18.816], [-4.366, 2.178, 18.798], [-1.099, 5.252, 18.815], [-10.902, 5.251, 18.832], [-7.63, 5.252, 18.82], [-4.366, 5.254, 18.8], [-2.733, 0.639, 20.408], [-12.537, 0.639, 20.426], [-9.265, 0.64, 20.428], [-5.999, 0.64, 20.414], [-2.733, 3.715, 20.404], [-12.539, 3.715, 20.424], [-9.265, 3.715, 20.426], [-5.996, 3.716, 20.411]]}, "structure_relaxed_in_r2scan": {"lattice_angstrom": [[0.0, 6.152, 0.0], [-13.075, 0.0, 0.0], [3.799, -1.478, 41.323]], "species": ["W", "W", "W", "W", "W", "W", "W", "W", "W", "W", "W", "W", "W", "W", "W", "W", "W", "W", "W", "W", "W", "W", "W", "W", "Al", "Ga", "Al", "Al", "Al", "Sb", "Sb", "Sb", "Sb", "Sb", "Sb", "Ga", "Ga", "Ga", "Al", "Sb", "Al", "Al", "Sb", "Sb", "Sb", "Sb", "Sb", "Ga", "Ga", "Ga", "Sb", "Al", "Sb", "Al", "Sb", "Al", "Ga", "Sb", "Ga", "Sb", "Ga", "Sb", "Sb", "Al", "Sb", "Al", "Sb", "Al", "Ga", "Sb", "Ga", "Sb", "Ga", "Sb", "Sb", "Al", "Sb", "Al", "Sb", "Al", "Ga", "Sb", "Ga", "Sb", "Ga", "Sb", "Sb", "Sb", "Al", "Al", "Sb", "Al", "Ga", "Ga", "Ga", "Sb", "Sb", "Sb", "Sb", "Sb", "Sb", "Sb", "Al", "Al", "Al", "Al", "W", "W", "W", "W", "W", "W", "W", "W", "W", "W", "W", "W", "W", "W", "W", "W", "W", "W", "W", "W", "W", "W", "W", "W", "W", "W", "W", "W", "W", "W", "W", "W", "W", "W", "W", "W", "W", "W", "W", "W"], "cartesian_positions_angstrom": [[-8.163, 0.588, -19.384], [-4.892, 0.588, -19.381], [-8.163, 3.662, -19.384], [-4.891, 3.662, -19.375], [-11.428, 0.59, -19.375], [-1.624, 0.59, -19.37], [-11.427, 3.666, -19.368], [-1.625, 3.666, -19.367], [-6.529, 5.2, -17.779], [-6.528, 2.121, -17.74], [-13.062, 5.208, -17.774], [-3.259, 5.204, -17.777], [-9.795, 5.204, -17.784], [-3.254, 2.129, -17.749], [-9.8, 2.13, -17.755], [-13.062, 2.132, -17.737], [-8.201, 0.595, -16.256], [-4.854, 0.595, -16.259], [-8.192, 3.644, -16.246], [-4.864, 3.645, -16.241], [-11.4, 0.536, -16.242], [-1.65, 0.538, -16.24], [-11.408, 3.743, -16.212], [-1.642, 3.74, -16.213], [-13.057, 2.128, -14.917], [-6.529, 5.199, -14.95], [-9.869, 2.132, -14.697], [-3.188, 2.132, -14.695], [-6.528, 2.128, -14.706], [-13.063, 5.222, -14.432], [-9.606, 5.173, -14.368], [-3.446, 5.173, -14.368], [-10.82, 1.756, -12.054], [-6.533, 1.362, -12.098], [-2.245, 1.754, -12.052], [-13.07, 0.216, -11.949], [-8.861, -0.009, -11.838], [-4.205, 6.144, -11.837], [-6.534, 2.959, -9.902], [-13.071, 4.713, -9.828], [-10.914, 3.129, -9.786], [-2.154, 3.129, -9.786], [-8.689, 4.55, -9.76], [-4.379, 4.55, -9.76], [-6.536, 1.536, -7.641], [-10.899, 1.537, -7.636], [-2.172, 1.537, -7.636], [-8.704, 6.155, -7.622], [-4.367, 6.155, -7.622], [0.002, 6.169, -7.606], [-8.716, 4.62, -5.448], [-10.896, 3.076, -5.448], [-4.358, 4.62, -5.448], [-6.537, 3.076, -5.448], [0.0, 4.62, -5.448], [-2.179, 3.076, -5.448], [-8.716, 0.0, -3.269], [-10.896, 1.532, -3.269], [-4.358, 0.0, -3.269], [-6.537, 1.532, -3.269], [0.0, 0.0, -3.269], [-2.179, 1.532, -3.269], [-8.716, 4.62, -1.09], [-10.896, 3.076, -1.09], [-4.358, 4.62, -1.09], [-6.537, 3.076, -1.09], [0.0, 4.62, -1.09], [-2.179, 3.076, -1.09], [-8.716, 0.0, 1.09], [-10.896, 1.532, 1.09], [-4.358, 0.0, 1.09], [-6.537, 1.532, 1.09], [0.0, 0.0, 1.09], [-2.179, 1.532, 1.09], [-8.716, 4.62, 3.269], [-10.896, 3.076, 3.269], [-4.358, 4.62, 3.269], [-6.537, 3.076, 3.269], [0.0, 4.62, 3.269], [-2.179, 3.076, 3.269], [-8.716, 0.0, 5.448], [-10.896, 1.532, 5.448], [-4.358, 0.0, 5.448], [-6.537, 1.532, 5.448], [0.0, 0.0, 5.448], [-2.179, 1.532, 5.448], [-13.044, 4.541, 7.579], [-8.751, 4.541, 7.579], [-2.193, 3.118, 7.603], [-6.527, 3.118, 7.603], [-4.36, 4.682, 7.664], [-10.898, 2.944, 7.711], [-8.604, 6.144, 9.647], [-0.121, 6.144, 9.646], [-4.362, 0.287, 9.715], [-2.061, 1.744, 9.864], [-6.664, 1.744, 9.863], [-10.9, 1.378, 9.938], [-7.87, 5.235, 12.218], [-0.855, 5.235, 12.22], [-4.363, 5.313, 12.293], [-4.366, 2.242, 12.379], [-10.898, 2.178, 12.566], [-7.646, 2.184, 12.553], [-1.082, 2.185, 12.553], [-10.899, 5.263, 12.773], [-6.021, 3.81, 14.068], [-2.706, 3.81, 14.069], [-6.028, 0.612, 14.099], [-2.698, 0.614, 14.102], [-12.547, 3.706, 14.114], [-9.252, 3.707, 14.112], [-9.244, 0.653, 14.138], [-12.556, 0.653, 14.136], [-4.363, 2.198, 15.556], [-1.095, 2.191, 15.605], [-7.629, 2.191, 15.607], [-4.363, 5.276, 15.628], [-1.087, 5.267, 15.636], [-7.637, 5.266, 15.64], [-10.899, 5.258, 15.642], [-10.899, 2.182, 15.619], [-5.997, 3.728, 17.216], [-2.728, 3.728, 17.216], [-5.996, 0.655, 17.225], [-2.729, 0.655, 17.228], [-12.537, 3.723, 17.241], [-9.263, 3.724, 17.242], [-12.536, 0.648, 17.248], [-9.263, 0.648, 17.251], [-1.099, 2.188, 18.782], [-10.9, 2.188, 18.788], [-7.625, 2.189, 18.787], [-4.363, 2.19, 18.762], [-1.096, 5.263, 18.783], [-10.899, 5.262, 18.797], [-7.627, 5.264, 18.787], [-4.363, 5.265, 18.777], [-2.729, 0.649, 20.4], [-12.533, 0.649, 20.403], [-9.263, 0.65, 20.41], [-5.997, 0.65, 20.392], [-2.729, 3.726, 20.388], [-12.536, 3.725, 20.399], [-9.263, 3.726, 20.4], [-5.995, 3.727, 20.388]]}}], "run_times": ["structure search with the learned potential PET-MAD, 3 runs (104 to 153 atoms): 423 to 1,126 s each on 16 vCPUs (AMD EPYC).", "r²SCAN relaxation in our DFT code (146 atoms): 247 s on 16 vCPUs (AMD EPYC).", "r²SCAN single point in our DFT code (146 atoms): 1,008 s on 16 vCPUs (AMD EPYC)."]}